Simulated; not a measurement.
{"formula": "Ti8O13", "space_group": "R-3", "property": "electric field gradients and quadrupole couplings", "method": {"name": "r²SCAN+U (U = 1.4 eV on Ti)", "program": "dft", "known_error": "In our tests on 74 crystals, none a known magnet or with a U, 83 quadrupole couplings lay typically 10% from the measured ones, but small ones can be far off, and in four salts with nearly degenerate d orbitals Fe's Mössbauer splittings were mostly 1.6 to 3 times too large."}, "notes": ["The gradients are for atoms at rest. Vzz is the tensor's principal value of largest size. A coupling is the size of eQVzz/h, for the isotope's tabulated quadrupole moment Q (Stone, IAEA, INDC(NDS)-0833, 2021). A site's number counts its element's sites in the structure's order.", "The gradients are those of the magnetic state, whose order, uneven filling of the orbitals or slight distortion can give a site a gradient or an asymmetry that the structure's symmetry forbids. Where it makes a site's atoms differ, the largest is given. An NQR line leaves out the hyperfine field of that order, which would split it.", "The remaining notes are on the crystal's structure and ground state.", "r²SCAN+U can choose the wrong magnetic order, or give one to a crystal that really has none.", "A U can give moments to a compound with one d electron that really has none, as it does the metal SrVO₃, and VO₂, whose ions really pair."], "caution": "The crystal's structure or ground state is in some doubt; see the notes after the results.", "structure": {"cell": {"a": 7.906, "c": 14.032}, "sites": [["Ti", "6c", 0, 0, 0.271], ["Ti", "18f", 0.0141, 0.2433, 0.9159], ["O", "3a", 0, 0, 0], ["O", "18f", 0.0177, 0.2007, 0.1684], ["O", "18f", 0.0822, 0.2398, 0.666]], "relaxed_in": "r²SCAN+U (U = 1.4 eV on Ti)", "starting_structure": "a calculated one from the Materials Project"}, "values": {"sites": {"Ti1": {"Vzz_1e21_V_per_m2": 1.0, "asymmetry": 0.0, "Vzz_axis": "along c", "isotope": "49Ti", "quadrupole_coupling_size_MHz": 5.99, "highest_NQR_line_MHz": 1.28}, "Ti2": {"Vzz_1e21_V_per_m2": 5.91, "asymmetry": 0.45, "Vzz_axis": "at 29° to its shortest bond (to O)", "isotope": "49Ti", "quadrupole_coupling_size_MHz": 35.3, "highest_NQR_line_MHz": 7.41}, "O1": {"Vzz_1e21_V_per_m2": -1.42, "asymmetry": 0.0, "isotope": "17O", "quadrupole_coupling_size_MHz": 0.878, "highest_NQR_line_MHz": 0.263}, "O2": {"Vzz_1e21_V_per_m2": 0.77, "asymmetry": 0.49, "isotope": "17O", "quadrupole_coupling_size_MHz": 0.479, "highest_NQR_line_MHz": 0.138}, "O3": {"Vzz_1e21_V_per_m2": -1.66, "asymmetry": 0.38, "isotope": "17O", "quadrupole_coupling_size_MHz": 1.02, "highest_NQR_line_MHz": 0.299}}}, "ground_state": {"method": "r²SCAN+U", "program": "dft", "energy_above_hull_meV_per_atom": 29, "magnetic_order": "antiferromagnetic"}, "notes_on_the_results": {"notes": ["The remaining notes are on the crystal's structure and ground state.", "The electrons with a U may settle in several states, and this is the lowest that a search found in this cell."]}, "run_times": {"this_property": ["r²SCAN+U single point with electric field gradients (42 atoms, 81 k-points, spin-polarised): 23 s on 16 vCPUs (AMD EPYC)."]}}